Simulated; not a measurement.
{"formula": "Cs3Pb2SnCl9", "space_group": "P-3m1", "property": "spin–orbit splittings at the band edges", "method": {"name": "r²SCAN with spin–orbit coupling", "program": "dft", "known_error": "In our tests on 11 semiconductors with no atom heavier than tellurium, r²SCAN's split-off energies were typically 5% under the measured ones (in Carrier and Wei, arXiv:cond-mat/0403409), while its gaps are usually too narrow, and its spin splittings have had only one test against measurement (Sakano et al., arXiv:1205.3005)."}, "notes": ["The bands, and so the gap, were made self-consistent with spin–orbit coupling, with no atom moved.", "The crystal has an inversion, which with time reversal keeps every level twofold, so no band's spins are split.", "The remaining notes are on the crystal's structure and ground state.", "Without spin–orbit coupling, the gap in r²SCAN+rVV10 of a compound of Pb, Bi or Po can be far wider than the real one, as it is in PbTe and Bi₂Te₃.", "With spin–orbit coupling a gap in r²SCAN+rVV10 is usually too narrow, so it needn't be nearer the real one than the gap without."], "values": {"r²SCAN_gap_without_the_coupling_eV": 1.77, "r²SCAN_gap_with_the_coupling_eV": 0.77, "valence_top_at": "A", "conduction_bottom_at": "A", "valence_spin_splitting_meV": 0, "valence_spin_splitting_coefficient_α_eV_Å": 0, "conduction_split_off_energy_eV": 1.34, "conduction_spin_splitting_meV": 0, "conduction_spin_splitting_coefficient_α_eV_Å": 0}, "structure": {"cell": {"a": 7.91, "c": 9.687}, "sites": [["Cs", "1a", 0, 0, 0], ["Cs", "2d", "1/3", "2/3", 0.3334], ["Pb", "2d", "1/3", "2/3", 0.8305], ["Sn", "1b", 0, 0, 0.5], ["Cl", "3e", 0.5, 0, 0], ["Cl", "6i", 0.1646, 0.8354, 0.6641]], "relaxed_in": "r²SCAN+rVV10", "starting_structure": "a calculated one from the Alexandria database"}, "ground_state": {"method": "r²SCAN+rVV10", "program": "dft", "energy_above_hull_meV_per_atom": 28, "magnetic_order": "none"}, "notes_on_the_results": {"notes": ["Without the coupling, the conduction edge at A has three levels within 1.0 meV. With it, the second pair of levels there lies 1.34 eV higher than the first, and the third 1.34 eV higher. That fits one threefold level which the crystal field has split, with a split-off energy of 1.34 eV, though the levels' orbitals weren't examined.", "Without the coupling, the valence edge isn't a threefold level that lies clear of the other bands, so it gets no split-off energy."]}, "run_times": {"this_property": ["r²SCAN single point, 2 runs (15 atoms): 15 s (18 k-points) and 28 s (100 k-points) on 4 vCPUs (Intel Xeon).", "r²SCAN single point with band energies (15 atoms, 18 k-points, bands at 44 k-points): 15 s on 16 vCPUs (Intel Xeon).", "r²SCAN single point with band energies (15 atoms, 18 k-points, bands at 11 k-points): 26 s on 4 vCPUs (Intel Xeon).", "r²SCAN+SOC single point with band energies (15 atoms, 18 k-points, with a search for the band edges over many further k-points): 13 s on 16 vCPUs (Intel Xeon).", "Together these used 12 vCPU-minutes."]}}